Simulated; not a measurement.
{"formula": "La4IrGa12", "space_group": "Im-3m", "property": "plasma frequency and Fermi velocity", "method": {"name": "r²SCAN", "program": "The DFT code and BoltzTraP2 26.3.1", "known_error": "In our tests on 28 metals, its plasma frequencies missed the measured ones by 13% in the median and were mostly too high, most of all in the magnets Fe and FeSn, at 1.7 and 2.6 times the measured."}, "notes": ["BoltzTraP2 interpolated the bands from 413 irreducible k-points. The sums over the Fermi surface are at 300 K, without spin–orbit coupling. The plasma frequency is Drude's, unscreened. All electrons are taken to have one mean free path λ, which isn't calculated. Correlations that make electrons heavier are left out."], "values": {"plasma_frequency_eV": 3.51, "rms_fermi_velocity_1e5_m_per_s": 5.58, "resistivity_times_mean_free_path_1e-16_ohm_m2": 24.0}, "structure": {"cell": {"a": 8.866}, "sites": [["La", "8c", 0.25, 0.25, 0.25], ["Ir", "2a", 0, 0, 0], ["Ga", "12d", 0.25, 0, 0.5], ["Ga", "12e", 0.2921, 0, 0]], "relaxed_in": "r²SCAN", "starting_structure": "a calculated one from the Alexandria database"}, "ground_state": {"method": "r²SCAN", "program": "dft", "energy_above_hull_meV_per_atom": 99, "magnetic_order": "none"}, "notes_on_the_results": {"notes": ["On their own k-mesh, these sums have 0.31 states per eV and atom at the Fermi level."]}, "run_times": {"this_property": ["r²SCAN single point with band energies (17 atoms, 5×5×5 k-mesh, bands at 16 k-points): 14 s on 4 vCPUs (AMD EPYC).", "r²SCAN single point with band energies, 8 runs (17 atoms, 5×5×5 k-mesh): from 10 s (bands at 35 k-points) to 35 s (bands at 413 k-points) on 16 vCPUs (AMD EPYC), summing to 3.5 min.", "BoltzTraP2, band interpolation and Boltzmann transport, 5 runs (17 atoms, 6 bands): from 6 s (16 irreducible k-points) to 8 s (413 irreducible k-points) on 4 vCPUs (AMD EPYC), summing to 35 s.", "Together these used 60 vCPU-minutes."]}}